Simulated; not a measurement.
{"formula": "Sr6Al7O16", "space_group": "I-43d", "property": "lattice thermal conductivity", "of": {"temperature_K": 600}, "method": {"name": "the phonons' Boltzmann equation with three-phonon, four-phonon and isotope scattering but none by electrons, and wave-like tunnelling between branches, on forces from r²SCAN", "program": "The DFT code, phono3py 4.13 and FourPhonon 1.3, with our own scripts for the force constants and the isotopes' scattering", "known_error": "In our test on six metals, against the lattice's part in published calculations that have the electrons' scattering, three came within 15% and three were about 2 to 4 times too high, and four carbides and nitrides that we checked for their high values were 4 to 9 times too high. Our tests used an earlier version of our scripts."}, "notes": ["The crystal is taken as perfectly ordered, and any mixing of its elements on one kind of site, as in a solid solution, would usually lower the conductivity, and greatly if their masses differ widely.", "The conductivity is a mean over directions, for the perfect lattice as it is at 0 K, whether or not that survives to this temperature.", "The force constants were fitted to the forces in 26 randomly displaced supercells, without the long-range forces of Born charges, which need a gap.", "In r²SCAN the crystal has no gap, or one of under 0.1 eV. Heat that electrons carry, which is most of a good metal's, is left out, and so is their scattering of phonons. In our test, InAs, InSb and black phosphorus, whose calculated gaps are under 0.1 eV, came within 13% of their measured conductivities. Cu, TiC and θ-TaN came within 15% of the lattice's part in published calculations that have that scattering, but W was 4 times as high. Al was about 2 to 3.5 times as high as published even without it. TiN, HfN, TaC and NbC, which were checked for their high values, were 4 to 9 times as high as published lattice parts.", "The strongest bonds set the cubic forces' share, which says little of a loosely held atom.", "The carriers' medians are weighted by the heat that each mode carries, and that of the free path needn't be the product of the other two. These medians follow whichever modes still carry the heat, so more scattering can raise them.", "Branches are counted from the lowest at each wavevector.", "The phonons' mesh has 125 wavevectors, and a listed mode's share of the heat is that of all its equivalent wavevectors together. The modes nearest Γ also stand for the longer waves that the mesh misses, so their shares, and those of the lowest frequencies, depend on the mesh.", "Tunnelling between branches is in the conductivity, and is left out of the shares of the heat and of the medians.", "The grains' walls are taken to scatter every phonon.", "An element's sites are numbered in the order in which the structure lists them.", "The heat capacity and the diffusivity too are the vibrations' alone.", "The supercells' electrons are smeared by 0.2 eV, which weakens any anomaly that comes from the Fermi surface.", "Wavevectors q are in the reciprocal axes of the conventional cell."], "caution": "Some of these results are doubtful; see the notes after them.", "structure": {"cell": {"a": 12.351}, "sites": [["Sr", "24d", 0.1068, 0, 0.25], ["Al", "12a", 0.375, 0, 0.25], ["Al", "16c", 0.2339, 0.2339, 0.2339], ["O", "16c", 0.0646, 0.0646, 0.0646], ["O", "48e", 0.0366, 0.0447, 0.6473]], "relaxed_in": "r²SCAN", "starting_structure": "a guess, made by putting other elements into another crystal's structure, and relaxing or resizing it with learned potentials"}, "values": {"conductivity_W_per_m_K": null, "isotopically_pure_conductivity_W_per_m_K": null, "conductivity_in_100_nm_grains_W_per_m_K": 1.9, "frequency_below_which_heat_is_carried_in_100_nm_grains_cm-1": {"50%": 50, "90%": 133}, "percent_of_heat_by_the_lowest_three_branches_in_100_nm_grains": 81, "lattice_thermal_diffusivity_mm2_per_s": null, "isochoric_heat_capacity_MJ_per_m3_K": 2.32, "heat_carriers": null, "frequency_below_which_heat_is_carried_cm-1": {"50%": 42, "90%": 77}, "percent_of_heat_by_frequency_cm-1": {"0 to 40": 48, "40 to 60": 36, "60 to 80": 7, "80 to 100": 2, "100 to 120": 2, "120 to 140": 1, "140 to 160": 1, "over 160": 4}, "percent_of_heat_by_branch": {"1": 42, "2": 30, "3": 18, "4": 0, "5": 0, "6": 1, "7 to 174": 9}, "modes_that_carry_the_most_heat": [{"branch": 1, "at": "q = (1/5, 1/5, 0)", "equivalent_wavevectors": 12, "frequency_cm-1": 28, "speed_km_per_s": 3.5, "lifetime_ps": 52, "percent_of_heat": 24.2}, {"branch": 3, "at": "q = (1/5, 1/5, 0)", "equivalent_wavevectors": 12, "frequency_cm-1": 52, "speed_km_per_s": 6.3, "lifetime_ps": 10, "percent_of_heat": 15.6}, {"branch": 2, "at": "q = (1/5, 1/5, 0)", "equivalent_wavevectors": 12, "frequency_cm-1": 31, "speed_km_per_s": 3.9, "lifetime_ps": 25, "percent_of_heat": 14.4}, {"branch": 1, "at": "q = (2/5, 1/5, 1/5)", "equivalent_wavevectors": 24, "frequency_cm-1": 48, "speed_km_per_s": 3.3, "lifetime_ps": 13, "percent_of_heat": 7.7}, {"branch": 2, "at": "q = (2/5, 1/5, 1/5)", "equivalent_wavevectors": 24, "frequency_cm-1": 50, "speed_km_per_s": 3.4, "lifetime_ps": 9.2, "percent_of_heat": 6.0}, {"branch": 1, "at": "q = (2/5, 0, 0)", "equivalent_wavevectors": 6, "frequency_cm-1": 39, "speed_km_per_s": 3.3, "lifetime_ps": 26, "percent_of_heat": 4.5}, {"branch": 2, "at": "q = (2/5, 0, 0)", "equivalent_wavevectors": 6, "frequency_cm-1": 39, "speed_km_per_s": 3.3, "lifetime_ps": 26, "percent_of_heat": 4.5}, {"branch": 1, "at": "q = (3/5, 1/5, 0)", "equivalent_wavevectors": 24, "frequency_cm-1": 58, "speed_km_per_s": 2.8, "lifetime_ps": 7.0, "percent_of_heat": 2.7}], "heat_capacity_weighted_anharmonic_linewidth_percent_of_frequency": 4.1, "cubic_forces_at_classical_thermal_displacements_percent_of_harmonic": 23, "four_phonon_percent_of_heat_carrying_phonons_scattering": null, "tunnelling_percent_of_conductivity": null}, "ground_state": {"method": "r²SCAN", "program": "dft", "energy_above_hull_meV_per_atom": 0, "magnetic_order": "none"}, "notes_on_the_results": {"notes": ["The isotopes' scattering is by Tamura's formula, with each atom's density of modes from our own sum over 5,747 wavevectors, in place of phono3py's widths.", "The bulk crystal's conductivity isn't settled, since in the relaxation-time approximation it changes by 24% between a coarser mesh of phonons and this one. That goes for the figures that rest on it too, and the value in grains and the shares of the heat are only rough.", "The conductivity would be 5% higher without four-phonon scattering, and unchanged in the relaxation-time approximation.", "Our own correction for the longest sound waves, which phono3py's mesh samples poorly, gives 19% of the conductivity.", "Tunnelling isn't calculated again for the mean values without four-phonon scattering, with one isotope of each element and in grains, but is held at 0.75 W/(m K).", "By the fitted force constants, the lowest optical mode at Γ is 66 cm⁻¹, with 69% of its kinetic energy on Sr and 24% on O (12% on O1 and 12% on O2); and the lowest mode of the waves that double the cell, at N, is 64 cm⁻¹, moving the atoms mostly across the wavevector, with 64% of its kinetic energy on Sr, 22% on O (15% on O2) and 15% on Al.", "At 600 K its phonons are strongly damped. Heat then also shifts their frequencies, which is left out, and can change the value by a third or more.", "A separate calculation of its harmonic spectrum, by frozen waves, found no imaginary mode at its own wavevectors.", "The remaining notes are on the crystal's structure and ground state.", "The ground state's Fermi level lies about 0.9 eV above a gap of about 3.8 eV, with 2 electrons between them for every 58 atoms."]}, "run_times": {"this_property": ["Drawing of randomly displaced supercells: 4 s on 4 vCPUs (AMD EPYC).", "r²SCAN single point, 30 runs: from 74 s (232 atoms, 4 k-points) to 7.6 min (290 atoms, 12 k-points) on 16 vCPUs (AMD EPYC), summing to 96 min.", "phono3py and FourPhonon, phonon Boltzmann transport with three-phonon scattering and randomly sampled four-phonon processes, after a fit of force constants to given forces (58 atoms, 125 three-phonon q-points): 16 min on 16 vCPUs (AMD EPYC).", "Together these used 30 vCPU-hours."]}}